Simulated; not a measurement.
{"formula": "Sr8Co4Fe4O23", "space_group": "Imm2", "property": "band gap", "method": {"name": "HSE06, without phonons or spin–orbit coupling", "program": "dft", "known_error": "In our tests HSE06 and r²SCAN disagreed on which magnets are half-metals, as on Co₂MnSi and Co₂FeSi, and we have no test of one spin's gap against measurement."}, "notes": ["HSE06 exaggerates a metal's splitting of the spins, and can make a half-metal of one that really has no such gap, or no moments.", "The calculation keeps the crystal's symmetry, so it could miss a gap that needs orbitals or charges to order, or atoms to pair.", "The remaining notes are on the crystal's structure and ground state.", "r²SCAN+U can choose the wrong magnetic order, or give one to a crystal that really has none.", "With a U, an order of the d orbitals can distort a crystal far more than it really does."], "caution": "Some of these results are doubtful; see the notes after them.", "values": {"band_gap_eV": 0.0, "gap_of_one_spin_eV": 1.22, "sizes_of_the_largest_moments_within_atomic_spheres_μB": {"Fe": 3.58, "Co": 2.96, "O": 0.19}}, "structure": {"cell": {"a": 10.91, "b": 10.912, "c": 7.645}, "sites": [["Sr", "4c", 0.2405, 0, 0], ["Sr", "4c", 0.2493, 0, 0.4998], ["Sr", "4d", 0, 0.2408, 0.5001], ["Sr", "4d", 0, 0.2495, 0.0014], ["Co", "2a", 0, 0, 0.2504], ["Co", "2a", 0, 0, 0.7504], ["Co", "2b", 0, 0.5, 0.2487], ["Co", "2b", 0, 0.5, 0.7541], ["Fe", "8e", 0.2495, 0.2511, 0.2507], ["O", "2a", 0, 0, 0.011], ["O", "2a", 0, 0, 0.4896], ["O", "2b", 0, 0.5, 0.9998], ["O", "8e", 0.1183, 0.3833, 0.7185], ["O", "8e", 0.1191, 0.3801, 0.2772], ["O", "8e", 0.1257, 0.1262, 0.7502], ["O", "8e", 0.1281, 0.1277, 0.2502], ["O", "8e", 0.2384, 0.2616, 0]], "relaxed_in": "r²SCAN+U (U = 2.3 eV on Co and 2.5 eV on Fe)", "starting_structure": "a calculated one from the Materials Project"}, "ground_state": {"method": "r²SCAN+U", "program": "dft", "energy_above_hull_meV_per_atom": 40, "band_gap_eV": 0.0, "magnetic_order": "ferrimagnetic", "kind_of_order_is_decided_in_this_method": false}, "notes_on_the_results": {"notes": ["It is a half-metal in HSE06: the minority spin has a gap of 1.22 eV, with the Fermi level about 0.5 eV above the gap's lower edge.", "The moments change markedly in HSE06: one on Co is 2.96 μB, against 2.00 μB in r²SCAN+U.", "In r²SCAN+U it is a half-metal too.", "HSE06's run for the gap ends with other moments than the ground state's: the net moment per formula unit goes from 22.00 to 24.00 μB.", "The remaining notes are on the crystal's structure and ground state.", "The crystal's structure is within 0.1 Å of space group I-4m2.", "The crystal's relaxation began in space group I4/mmm with 39 atoms in the primitive cell, and didn't keep that symmetry.", "The crystal comes out as a metal with its U, which suits insulators: a U favours moments, and an order of charges or orbitals that would open a gap can be missed."]}, "run_times": {"this_property": ["HSE06 single point with band energies, 2 runs (39 atoms, 45 k-points, bands at 14 k-points, spin-polarised): 7.1 to 8.1 min each on 32 vCPUs (AMD EPYC).", "PBEsol+U single point, 8 runs (39 atoms, 2×2×2 k-mesh, spin-polarised): 30 to 45 s each on 4 vCPUs (AMD EPYC), summing to 5.0 min.", "PBEsol+U search for the lowest filling of the orbitals (39 atoms, 2×2×2 k-mesh, spin-polarised, light settings): 4.8 min on 16 vCPUs (AMD EPYC).", "Together these used 9.7 vCPU-hours."]}}